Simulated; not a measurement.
{"formula": "Na4Pu3AsS8", "space_group": "R-3m", "property": "effective masses", "method": {"name": "r²SCAN without spin–orbit coupling or phonons, as the bare bands' conductivity masses, averaged over each edge's carriers at 300 K", "program": "The DFT code and BoltzTraP2 26.3.1"}, "notes": ["A carrier's mass is the harmonic mean over directions.", "The distance to the next band is the least at one k-point, among the states within 0.1 eV of the edge.", "A density-of-states mass is that of one band with both spins which would hold as many carriers.", "The moments are held in their order, which a real crystal may have lost at 300 K. Another order, even of nearly the same energy, can halve or double a heavy mass.", "Values are capped at 50 mₑ. A heavier mass is only rough, and the interpolation's noise can make it far too light.", "The calculated cell is nearly 4 copies of a smaller one. That folds the bands, so the next band can be the same one, brought from another wavevector.", "In reality an actinide's 5f bands are much changed by spin–orbit coupling and by correlation, which are left out, so the figures for any edge that is made of them are only a rough guide.", "The remaining notes are on the crystal's structure and ground state.", "A partly filled 5f shell has several states in r²SCAN, and a calculation can end in one that is up to 0.1 eV per atom above the lowest, with another gap and another ranking of the magnetic orders.", "r²SCAN puts the filled 5f levels of plutonium too high and the empty ones too low, so the real gap may be much wider than r²SCAN's.", "With spin–orbit coupling a gap in r²SCAN is usually too narrow, so it needn't be nearer the real one than the gap without.", "r²SCAN can choose the wrong magnetic order, or give one to a crystal that really has none."], "caution": "Some of these results are doubtful; see the notes after them.", "values": {"electron_mass_mₑ": 9.4, "electron_masses_by_direction_mₑ": {"in the ab plane": 6.5, "along c": "over 50"}, "electron_density_of_states_mass_mₑ": 15, "effective_density_of_conduction_states_at_300_K_per_cm3": 1.5e+21, "distance_to_the_next_conduction_band_of_its_spin_eV": 0.0, "distance_to_the_conduction_bottom_of_the_other_spin_eV": 0.15, "hole_mass_mₑ": "over 50", "hole_masses_by_direction_mₑ": {"in the ab plane": 49, "along c": "over 50"}, "hole_density_of_states_mass_mₑ": 19, "effective_density_of_valence_states_at_300_K_per_cm3": 2.1e+21, "distance_to_the_next_valence_band_of_its_spin_eV": 0.0, "distance_to_the_valence_top_of_the_other_spin_eV": 1.43}, "structure": {"cell": {"a": 8.036, "c": 19.709}, "sites": [["Na", "3a", 0, 0, 0], ["Na", "9e", 0.5, 0, 0], ["Pu", "9d", 0.5, 0, 0.5], ["As", "3b", 0, 0, 0.5], ["S", "6c", 0, 0, 0.2448], ["S", "18h", 0.1587, 0.8413, 0.5746]], "relaxed_in": "r²SCAN", "starting_structure": "a calculated one from the Alexandria database"}, "ground_state": {"method": "r²SCAN", "program": "dft", "energy_above_hull_meV_per_atom": 43, "magnetic_order": "ferromagnetic", "kind_of_order_is_decided_in_this_method": false}, "notes_on_the_results": {"notes": ["Electrons: 6.54 mₑ in the ab plane and 67 along c, with a harmonic mean of 9.36. Their density-of-states mass, that of one band with both spins which would hold as many carriers as all their valleys do, is 15.2 mₑ. At the edge's own wavevector, the next band of its spin lies 0.04 eV higher. Among the states within 0.1 eV of the edge, that vertical distance falls to zero. The other spin's edge lies about 0.15 eV higher.", "Holes: 49.3 mₑ in the ab plane and 600 along c, with a harmonic mean of 71. Their density-of-states mass, that of one band with both spins which would hold as many carriers as all their valleys do, is 19.2 mₑ. At the edge's own wavevector, the next band of its spin lies 0.13 eV lower. Among the states within 0.1 eV of the edge, that vertical distance falls to zero. The other spin's edge lies about 1.43 eV lower.", "The gap of these bands, 0.77 eV, is well under HSE06's, 2.09, so their edges may be other states than the real ones, or have other shapes.", "The remaining notes are on the crystal's structure and ground state.", "The ground state's moments on plutonium are the spins alone, without the orbital moments that spin–orbit coupling brings. The real moments on plutonium, and their order, may be quite different, or they may vanish.", "The magnetic order is undecided, since the lowest states are too close to rank with confidence."], "on_the_method": {"known_error": "We have no test on magnets or on bands as narrow as its electrons' and holes', whose masses depend strongly on the functional, and whose real carriers often hop as small polarons."}}, "run_times": {"this_property": ["r²SCAN single point with band energies, 6 runs (16 atoms, 128 k-points, spin-polarised): from 38 s (bands at 19 k-points) to 2.0 min (bands at 320 k-points) on 16 vCPUs, summing to 7.9 min.", "BoltzTraP2, band interpolation and Boltzmann transport (16 atoms, 15 bands, 393 irreducible k-points): 10 s on 4 vCPUs (AMD EPYC).", "Together these used 2.1 vCPU-hours."]}}